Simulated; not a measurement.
{"formula": "TlAg2MnCl6", "space_group": "P1", "property": "Bader charges", "method": {"name": "r²SCAN+U+rVV10 (U = 1.7 eV on Mn), with Bader's analysis of the density", "program": "our DFT code", "known_error": "In our tests on over 100 crystals, our DFT code's and VASP's mean charges of an element differed by 0.01 e in the median, and by about 0.3 e at most, in perchlorates, where our DFT code's match a calculation with all the electrons."}, "notes": ["Sites are numbered by element in the order of the structure's list, and are given only where an element's atoms differ by 0.05 e or more.", "A Bader charge is not an oxidation state: in a salt it's usually smaller, and in an alloy it also counts how the atoms share the space.", "Our own script averages the atoms' charges, and gives any maximum of the density on a bond between two like atoms of a non-metal or metalloid to those atoms.", "Electrons between the atoms, as in an electride, count as an atom's unless the density has a maximum there.", "The values leave out spin–orbit coupling.", "The remaining notes are on the crystal's structure and ground state.", "r²SCAN+U+rVV10 can choose the wrong magnetic order, or give one to a crystal that really has none."], "caution": "The crystal's structure or ground state is in some doubt; see the notes after the results.", "values": {"mean_charges_e": {"Tl": 0.77, "Ag": 0.74, "Mn": 1.47, "Cl": -0.62}, "charges_of_unlike_sites_e": {"Cl1": -0.58, "Cl2": -0.63, "Cl3": -0.61, "Cl4": -0.63, "Cl5": -0.63, "Cl6": -0.64}, "mean_basin_volumes_Å3": {"Tl": 30.7, "Ag": 17.9, "Mn": 11.6, "Cl": 27.8}}, "structure": {"cell": {"a": 6.741, "b": 7.316, "c": 6.686, "alpha": 90.76, "beta": 118.62, "gamma": 117.26}, "sites": [["Tl", "1a", 0, 0, 0], ["Ag", "1a", 0.4046, 0.6031, 0.2017], ["Ag", "1a", 0.4422, 0.1606, 0.7101], ["Mn", "1a", 0.0531, 0.59, 0.5241], ["Cl", "1a", 0.3403, 0.8623, 0.3844], ["Cl", "1a", 0.2439, 0.3886, 0.4491], ["Cl", "1a", 0.4644, 0.8401, 0.9353], ["Cl", "1a", 0.6002, 0.3896, 0.1288], ["Cl", "1a", 0.9423, 0.8777, 0.5314], ["Cl", "1a", 0.9001, 0.3823, 0.7696]], "relaxed_in": "r²SCAN+U+rVV10 (U = 1.7 eV on Mn)", "starting_structure": "a calculated one from the Alexandria database"}, "ground_state": {"method": "r²SCAN+U+rVV10", "program": "our DFT code", "energy_above_hull_meV_per_atom": 57, "magnetic_order": "ferromagnetic"}, "notes_on_the_results": {"notes": ["The remaining notes are on the crystal's structure and ground state.", "The crystal's relaxation moved far from the starting structure.", "The crystal comes out as a metal with its U, which suits insulators: a U favours moments, and an order of charges or orbitals that would open a gap can be missed."]}, "run_times": {"this_property": ["Our DFT code, r²SCAN+U+rVV10 single point with Bader charges (10 atoms, 384 k-points, spin-polarised): 3.5 min on 16 vCPUs (Intel Xeon)."]}}